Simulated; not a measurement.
{"film": "amorphous In–Ga oxide (In:Ga = 3:1)", "defect": "one added Cl", "method": "Plane-wave PAW DFT in our DFT code, at the one k-point (¼, ¼, ¼) and at the film's own fixed lattice. r²SCAN found the structures, with the middle of a smooth cutoff at 330 eV in the searches and then at 540 eV. HSE06, DD-PBE0 and HISS are single points at those structures, at 510 eV. DD-PBE0 has 1/ε∞ = 0.255 of exact exchange, by the film's calculated ε∞, and HISS is a double range-separated hybrid. An even number of electrons was relaxed without spin, and then tested for a lower magnetic state in r²SCAN, but not in the hybrids. \"HSE06, relaxed\" is no single point, but has each structure converged again in HSE06. At each charge DFT relaxed starting structures about the site. Where a first round of those gave a form of the wanted sort, with an even number of electrons, a learned potential proposed more. The lowest form of that sort was taken, which needn't be the lowest in the cell. Where hops were searched, it then settled, step by step, into any lower minimum that it reaches with its charge kept, either over less than 0.2 eV or, if that minimum is no hop away, by a way no higher than its lowest hop. The film wasn't annealed about it. Only the ion Cl⁻ was searched, between the film's atoms or in the place of an O that it pushes out. The first starts lay within about 3.5 Å of the chosen O, and were followed wherever they relaxed to. A formation energy has the Fermi level at the same method's conduction edge, counts Cl from ½Cl₂ at rest, and has Kumagai and Oba's correction for a charge's images. A site that has no such form, as one that traps nothing, has no value. Two sites that lead to one form count once. Each quantity is over the sites that have it in all the methods shown, if there are at least four, and a method that lacks over a fifth of its sites isn't shown. Any groups are by the metals about the defect's anion, or for a level or a filling about the O that was taken out.", "film's_making": "The film is modelled by 8 cubic, periodic and stoichiometric cells of 180 atoms, with no surface and no hydrogen of their own. A learned potential cooled each from a melt, at 10 K/ps from 1,900 to 700 K, at no pressure. r²SCAN relaxed the cells to zero pressure, though a cube keeps a shear stress of about 1 GPa, and aged them: it put a vacancy (neutral, and +2) or a proton at each O, or a hydride beside each metal atom, relaxed, undid that and relaxed again, and kept any form that was over 0.04 eV lower with no O–O or metal–metal bond. A wider search can still find lower ones. A sputtered or ALD film isn't made so, and its structure may differ.", "known_errors": {"levels": "At 30 sites of ten such defects in three compositions, r²SCAN's search was repeated with up to twice the starts and other random shakes. Of their 55 forms, 51 kept their energy within 0.05 eV. The other four differed by 0.3 to 0.5 eV (20 to 35% of r²SCAN's mean gap), two each way, so a search can miss a lower form. In cells four times as large, relaxed again in r²SCAN at the lower cutoff and with no new search, 55 formation energies moved by 0.13 eV, and 39 levels by 0.12 (root mean squares; both about 9% of that gap). Those of charged added O, of two holes and of two trapped electrons moved by up to 0.5. At the same structures, 16 r²SCAN levels differed in VASP by 0.04 eV, and 47 formation energies by 0.08 (root mean squares; 3 and 6% of that gap)."}, "lab_check": {"levels": "No energy or level of this defect in an amorphous film was compared with a measurement, so those and their trends with composition are unchecked. In crystals, the enthalpies of making ZnCl₂, GaCl₃ and InCl₃ from their metals' oxides and Cl₂, with O₂ given off, were compared with measured ones, at 298 K and with r²SCAN's harmonic modes. HSE06's were 0.06 eV off for each Cl (a root mean square; 25% of these small enthalpies), within our bar of 0.2 eV, r²SCAN's 28%, DD-PBE0's 24% and HISS's 9%. HSE06's changes between metals were off by 12% of the measured changes, within our bar of 50%. None has dispersion, which would lower these open crystals, so errors may cancel there. HSE06's gap of amorphous InGaZnO₄ is 21% under measured ones, and DD-PBE0's and HISS's are 8 to 9% over."}, "density_g/cm³": 6.51, "sites": "8 in 8 cells, each an O that was chosen at random, apart from its cell's others", "of_which_are_in_a_lower_form_of_their_cell,_to_which_the_defect_led,_and_needn't_be_typical": 1, "of_which_had_their_hops_searched,_and_so_could_settle_lower": 8, "mean_gap_eV": {"r²SCAN": 1.31, "HSE06": 2.29, "DD-PBE0": 3.03, "HISS": 3.23, "HSE06, relaxed": 2.35}, "the formation energy at charge −1, in eV": {"sites": 8, "mean": {"r²SCAN": -0.1, "HSE06": 0.02, "DD-PBE0": -0.33, "HISS": -0.63, "HSE06, relaxed": -0.02}, "standard_deviation": {"r²SCAN": 0.24, "HSE06": 0.32, "DD-PBE0": 0.32, "HISS": 0.44, "HSE06, relaxed": 0.32}, "least": {"r²SCAN": -0.42, "HSE06": -0.41, "DD-PBE0": -0.76, "HISS": -1.37, "HSE06, relaxed": -0.48}, "most": {"r²SCAN": 0.37, "HSE06": 0.47, "DD-PBE0": 0.11, "HISS": -0.11, "HSE06, relaxed": 0.44}}}